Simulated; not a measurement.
{"formula": "BaScCo4P4", "space_group": "P4/mmm", "property": "magnetic ground state among collinear orders", "method": {"name": "r²SCAN", "program": "dft", "known_error": "On metals of V to Ni other than oxides and halides in our tests, it told rightly whether a magnet has a net moment or is an antiferromagnet in 82 of 96, made strong magnets' net moments 14% too large on average, and gave moments to 13 of 22 that have no magnetic order. Its competing phases and elements may have used any of our builds. Put on one zero, their energies agreed within 0.13 meV per atom in nine of ten, but about one magnetic run in fifty ended in another state."}, "notes": ["The moments are spins alone, and a site's is that within a sphere whose radius is about 0.4 of its atom's shortest bond.", "The polarisation is averaged over about 0.1 eV.", "Moments that are too large can reverse the polarisation's sign, as they do in iron.", "r²SCAN puts the magnetic metals Cr, Fe and Co too low in energy beside many of their compounds, so one that has been made can seem unstable, most of all where that element is among its competing phases.", "In our tests r²SCAN made most magnetic metals' net moments too large, a few by over half. A weak moment can be several times too large, and even a large one may not be real."], "caution": "Some of these results are doubtful; see the notes after them.", "values": {"magnetic_order": "ferromagnetic", "kind_of_order_is_decided_in_this_method": false, "net_moment_μB_per_formula_unit": 2.55, "magnetisation_T": 0.2, "site_moments_μB": {"Sc": 0.07, "Co": 0.65}, "spin_polarisation_at_fermi_level_percent": 0, "list_of_orders": [{"order": "spins opposed in none of the Co–Co pairs at 2.66 Å, none at 4.49 Å and all at 6.27 Å", "energy_meV_per_magnetic_atom": -0.6}, {"order": "parallel spins", "energy_meV_per_magnetic_atom": 0}, {"order": "spins opposed in none of the Co–Co pairs at 2.66 Å, all at 4.49 Å and all at 6.27 Å", "energy_meV_per_magnetic_atom": 0.9}, {"order": "spins opposed in none of the Co–Co pairs at 2.66 Å, all at 4.49 Å and none at 6.27 Å", "energy_meV_per_magnetic_atom": 1.6}]}, "structure": {"cell": {"a": 3.761, "c": 10.761}, "sites": [["Ba", "1a", 0, 0, 0], ["Sc", "1d", 0.5, 0.5, 0.5], ["Co", "4i", 0, 0.5, 0.2914], ["P", "2g", 0, 0, 0.3935], ["P", "2h", 0.5, 0.5, 0.1835]], "relaxed_in": "r²SCAN", "starting_structure": "a calculated one, made by putting other elements into a structure from the Materials Project or the Crystallography Open Database and relaxing it with the learned potential PET-OMat"}, "ground_state": {"method": "r²SCAN", "program": "dft", "energy_above_hull_meV_per_atom": 22}, "notes_on_the_results": {"notes": ["By their coarse meshes of k-points, the list's energies can be several meV off.", "The magnetic order is undecided, since the lowest states are too close to rank with confidence. One of them has opposed spins and no net moment, and the values are for another.", "This is the lowest state found from 15 collinear starts. The list's distances and energies, per Co, are from rougher runs with fewer k-points, on the structure relaxed from parallel spins. With the two compared states relaxed and with the full k-points, the best other state lies 1.1 meV per Co higher. The list leaves out further states, from +30 up."]}}